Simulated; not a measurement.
{"formula": "In3AsTeSe2", "space_group": "Cm", "property": "piezoelectric response", "method": {"name": "r²SCAN+rVV10, from the Berry phases and stresses of strained cells, the Born charges and the vibrations at Γ, at 0 K, with the response to a field in r²SCAN", "program": "our DFT code", "known_error": "In our tests of r²SCAN on three crystals like wurtzite, d₃₃ was 2 to 20% from the measured one, and a soft crystal's coefficients, or those whose electrons' and atoms' parts largely cancel, can be much further off."}, "notes": ["The coefficients are the independent ones of one domain, in Voigt's notation, with x along a and y in the plane of a and b. e is for a held strain, and d for a free crystal. Both change sign in the inverted crystal.", "The values leave out spin–orbit coupling.", "The remaining notes are on the crystal's structure and ground state.", "Without spin–orbit coupling, a narrow gap in r²SCAN+rVV10 of a compound of Sb, Te, Hg or Tl can be too wide as well as too narrow."], "structure": {"cell": {"a": 13.888, "b": 4.24, "c": 7.481, "beta": 99.71}, "sites": [["In", "2a", 0, 0, 0], ["In", "2a", 0.2327, 0, 0.7731], ["In", "2a", 0.4925, 0, 0.5147], ["As", "2a", 0.4253, 0, 0.8196], ["Te", "2a", 0.9032, 0, 0.3054], ["Se", "2a", 0.1843, 0, 0.0843], ["Se", "2a", 0.683, 0, 0.5559]], "relaxed_in": "r²SCAN+rVV10", "starting_structure": "a calculated one, made by putting other elements into a structure from the Materials Project or the Crystallography Open Database and relaxing it with the learned potential PET-OMat"}, "values": {"largest_longitudinal_e_C_per_m2": 0.36, "largest_longitudinal_d_pC_per_N": 6.2, "largest_shear_d_pC_per_N": 8.9, "size_of_hydrostatic_d_pC_per_N": 4.5, "largest_longitudinal_g_mV_m_per_N": 61.8, "largest_thickness_coupling_k2_percent": 2.1, "largest_shear_thickness_coupling_k2_percent": 1.7, "largest_clamped_film_e31f_C_per_m2": 0.18, "largest_harvesting_figure_GPa": 0.32, "e_C_per_m2": {"e11": 0.29, "e12": 0.13, "e13": -0.03, "e15": 0.13, "e24": 0.02, "e26": -0.04, "e31": 0.17, "e32": -0.01, "e33": 0.09, "e35": -0.04}, "d_pC_per_N": null, "elastic_constants_GPa": {"C11": 66.9, "C12": 13.6, "C13": 18.9, "C22": 69.3, "C23": 19.2, "C33": 48.6, "C44": 19.5, "C55": 17.2, "C66": 11.6, "C15": 0.0, "C25": 5.5, "C35": -6.6, "C46": 5.6}}, "ground_state": {"method": "r²SCAN+rVV10", "program": "our DFT code", "energy_above_hull_meV_per_atom": 22, "magnetic_order": "none"}, "repeats": [{"of": "piezoelectricity", "report": ["Where the record gives no value, any figure that this repeat has for it isn't a value either.", "Piezoelectricity: no result. In r²SCAN+rVV10 the least direct gap is only 0.72 eV, and under 1 eV VASP's response needs more k-points than we give it time for."]}], "notes_on_the_results": {"notes": ["The longitudinal e is largest in size along (x, y, z) = (0.95, 0.00, 0.32), at +0.36 C/m². Of that, −0.51 comes from the electrons with the atoms held, and +0.87 from the atoms' shifts.", "A plate's most nearly longitudinal thickness vibration has a coupling k² of up to 2.1%, with the plate's normal along (x, y, z) = (0.91, 0.00, 0.41). Along it, the static permittivity with the cell held is 11.1, and the stiffness against stretching is 61 GPa. A shear thickness vibration's k² is up to 1.7%, with the normal along (x, y, z) = (−0.95, 0.00, 0.31). Its motion is along (x, y, z) = (0.26, 0.00, 0.97), with an e of 0.19 C/m² in size and a stiffness at zero field of 21.0 GPa. The static permittivity along that normal is 11.1.", "In a film that its substrate holds in the plane, the transverse coefficient e₃₁,f, which is the charge on its faces for a stretch in the plane, is up to 0.18 C/m² in size, with the film's normal along (x, y, z) = (0.22, 0.00, 0.98). With that normal, e₃₁,f is +0.18 C/m² for a stretch along (x, y, z) = (0.98, 0.00, −0.22), against −0.03 for one across that. Of the +0.18, −0.48 comes from the electrons with the atoms held, and +0.66 from the atoms' shifts, to which the vibration at 196 cm⁻¹ (40% In, 34% Se and 21% As, by kinetic energy) gives +0.35. The harvesting figure e₃₁,f²/ε is up to 0.32 GPa, with the normal along (x, y, z) = (0.22, 0.00, 0.98), where the film's relative permittivity is 11.2.", "The strain coefficients d are too unsure to count one by one, since together they would change by more than a quarter with C₁₁, C₂₂, … C₆₆ each 1 GPa stiffer and the vibrations stiffer by their likely error. Most of that change comes from the vibrations, the lowest of which is at 28 cm⁻¹. The largest longitudinal d is less sensitive, and is 6.2 pC/N in size, with the field along (x, y, z) = (0.94, 0.00, 0.33). A plate's largest voltage coefficient g is less sensitive, and is 61.8 mV m/N in size, with the field along (x, y, z) = (0.94, 0.00, 0.33). The largest shear coefficient is less sensitive, and is 8.9 pC/N in size, with the field along (x, y, z) = (−0.96, 0.00, 0.29). The hydrostatic coefficient, which is the polarisation that an equal pressure on all sides gives, is less sensitive, and is 4.5 pC/N in size."]}, "run_times": {"this_property": ["Our DFT code, r²SCAN+rVV10 finite-difference Γ-point phonons with their ground state (7 atoms, 200 k-points): 5.1 min on 16 vCPUs (Intel Xeon).", "Our DFT code, r²SCAN DFPT permittivity and Born charges with their ground state (7 atoms, 200 k-points, further k-points of its own for the field's response): 4.3 min on 16 vCPUs (Intel Xeon).", "Our DFT code, r²SCAN+rVV10 single point with Berry-phase polarisation, 9 runs (7 atoms, 726 k-points): 16 to 76 s each on 16 vCPUs, summing to 5.8 min.", "Together these used 4.1 vCPU-hours."]}}